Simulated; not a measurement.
{"formula": "Ba2VN3", "space_group": "Cmce", "property": "self-trapping of a carrier as a small polaron", "of": {"carrier": "electron"}, "method": {"name": "r²SCAN supercell at one k-point, searched from several distortions in PBEsol, with the carrier's self-interaction avoided by taking its energy from an orbital of the distorted, neutral cell and its forces from a run with a twentieth of it", "program": "VASP 6.6.1, with our DFT code for the permittivities", "known_error": "In 34 cases in oxides and halides, of which only three were free holes, it agreed with measurement on whether a carrier traps itself."}, "notes": ["A starting distortion around a single atom was calculated for V and Ba, and for no other element.", "Only a few of the crystal's bonds and sites were distorted, so a trap elsewhere isn't ruled out.", "The remaining notes are on the crystal's structure and ground state.", "The gap in r²SCAN is typically 20 to 30% too narrow, by our tests."], "caution": "The crystal's structure or ground state is in some doubt; see the notes after the results.", "structure": {"cell": {"a": 5.885, "b": 11.576, "c": 12.998}, "sites": [["Ba", "8f", 0, 0.0558, 0.1456], ["Ba", "8f", 0, 0.1411, 0.5775], ["V", "8f", 0, 0.245, 0.3321], ["N", "8e", 0.25, 0.277, 0.25], ["N", "8f", 0, 0.0961, 0.3658], ["N", "8f", 0, 0.1665, 0.9426]], "relaxed_in": "r²SCAN", "starting_structure": "a calculated one from the Materials Project"}, "values": {"trapping_energy_eV": 0.0}, "ground_state": {"method": "r²SCAN", "program": "our DFT code", "energy_above_hull_meV_per_atom": 0, "magnetic_order": "none"}, "notes_on_the_results": {"notes": ["The supercell has 72 atoms, and its images lie 10.6 Å apart. In that cell, at one mean-value k-point, away from Γ, VASP relaxed four starting distortions with PBEsol, in which none bound the electron, and then the likeliest of them with r²SCAN. In r²SCAN, at that k-point, the undistorted cell's lowest empty orbital is 85% on V, 10% on Ba and 5% on N, counting only what lies within spheres about the atoms, which would miss much of it if it is s-like.", "No self-trapped electron was found. From the likeliest starting structure it spread too far to count as localised in both functionals, even when the forces that it exerts on the atoms were artificially increased. So the trapping energy is given as 0. A large polaron, wider than the cell, isn't ruled out.", "The remaining notes are on the crystal's structure and ground state.", "Learned potentials relaxed some other structures of this formula and put them higher, and DFT didn't calculate them, so one may still be lower."]}, "run_times": {"this_property": ["Our DFT code, r²SCAN single point (24 atoms, 24 k-points): 13 s on 4 vCPUs (AMD EPYC).", "Our DFT code, r²SCAN DFPT Γ-point phonons, permittivity and Born charges with their ground state (24 atoms, 48 k-points, further k-points of its own for the field's response): 1.9 min on 16 vCPUs (AMD EPYC).", "pydefect, finite-size charge corrections, 2 runs: 2 to 3 s each on 4 vCPUs (AMD EPYC)."]}}